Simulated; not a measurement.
{"formula": "CoPO4", "space_group": "I-4", "property": "orbital make-up of the electronic states", "method": {"name": "r²SCAN+U (U = 2.3 eV on Co), with Löwdin's projections of the states", "program": "our DFT code", "known_error": "In our tests on eleven compounds of Cr to Ni, VASP's U, which acts on other orbitals than our DFT code's, gave the d states 1 to 9 points more of the valence edge, in one made the lowest empty state another band's, and moved the d states' centre up by up to 0.4 eV and the anion's p down by up to 0.6 in the five where those were compared, while another choice of orbitals often changes a share by 10 to 60% of itself."}, "notes": ["Our DFT code projects the states on free atoms' orbitals, made orthogonal by Löwdin's method, and our own script averages over energy, so counts and shares are approximate.", "A shell's centre is the mean energy of the middle 80% of its filled states, over all its element's atoms, and its marks are the means around their 10% and 90% points. Its count includes its share of the bonds, so a formally empty shell has one too.", "What a shell has below the lowest energy that is counted, as in the 2s bands of N, O and F, is left out, so its count can be short.", "Energies are from the valence-band top, and states are counted down to −12 eV. A shell may have gaps between its marks, so its centre is a mean and needn't be a level. Weight in a distant band can pull a mark far out, and the centre too.", "The U lowers the filled states of the shell that it acts on and raises the empty ones, so these figures depend on its size.", "The shares of the highest filled and the lowest empty state are means over any states that are degenerate with them. Those within 0.3 eV can differ, since a flatter band nearby can outweigh that state.", "The rest of the states lies in shells that aren't named, such as most elements' outer s, or in no orbital, as between the atoms. Most metals' empty p shells aren't projected on, so their neighbours' counts and shares take in part of that weight.", "The remaining notes are on the crystal's structure and ground state.", "In our tests on oxides, the gap in r²SCAN with a U missed measured ones by 0.5 eV on average, and was about as often too wide as too narrow.", "r²SCAN+U can choose the wrong magnetic order, or give one to a crystal that really has none."], "caution": "The crystal's structure or ground state is in some doubt; see the notes after the results.", "values": {"filled_shells": {"Co 3d": {"electrons_per_atom": 6.8, "centre_eV": -4.31, "lower_mark_eV": -7.2, "upper_mark_eV": -0.9}, "P 3p": {"electrons_per_atom": 1.0, "centre_eV": -5.05, "lower_mark_eV": -6.8, "upper_mark_eV": -2.3}, "O 2p": {"electrons_per_atom": 5.0, "centre_eV": -2.86, "lower_mark_eV": -6.8, "upper_mark_eV": -0.5}}, "shares_within_0.3_eV_of_the_valence_band_top_percent": {"O 2p": 73, "Co 3d": 25, "the rest": 2}, "shares_within_0.3_eV_of_the_conduction_band_bottom_percent": {"Co 3d": 75, "O 2p": 23, "P 3p": 1, "the rest": 1}, "shares_of_the_highest_filled_state_percent": {"O 2p": 72, "Co 3d": 26, "the rest": 2}, "shares_of_the_lowest_empty_state_percent": {"Co 3d": 81, "O 2p": 16, "P 3p": 1, "the rest": 2}}, "structure": {"cell": {"a": 4.818, "c": 7.911}, "sites": [["Co", "2a", 0, 0, 0], ["P", "2c", 0, 0.5, 0.25], ["O", "8g", 0.1359, 0.2743, 0.1404]], "relaxed_in": "r²SCAN+U (U = 2.3 eV on Co)", "starting_structure": "a calculated one from the Open Quantum Materials Database"}, "ground_state": {"method": "r²SCAN+U", "program": "our DFT code", "energy_above_hull_meV_per_atom": 63, "magnetic_order": "antiferromagnetic"}, "notes_on_the_results": {"notes": ["The remaining notes are on the crystal's structure and ground state.", "Another structure of this formula, one from the Materials Project in space group Cmcm, lies 48 meV per atom below the crystal.", "Another structure of this formula, one from the Materials Project in space group Pnma, lies 41 meV per atom below the crystal.", "The electrons with a U may settle in several states, and this is the lowest that a search found in this cell."]}, "run_times": {"this_property": ["Our DFT code, r²SCAN+U single point with density of states (12 atoms, 100 k-points, 1,008-point k-mesh for the density of states, spin-polarised): 24 s on 16 vCPUs (Intel Xeon)."]}}